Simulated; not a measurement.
{"formula": "Mg6ZrS8", "space_group": "Fm-3m", "property": "Seebeck coefficient against doping and temperature", "of": {"carriers": "holes"}, "method": {"name": "Boltzmann equation at a constant relaxation time, on r²SCAN's bands with spin–orbit coupling", "program": "The DFT code and BoltzTraP2 26.3.1", "known_error": "In our only tests with gaps over 1 eV in r²SCAN, on three oxides and TiCoSb, whose gaps reach 2.2 eV, it fell short of all 14 measured coefficients, typically by a third."}, "notes": ["BoltzTraP2 interpolated the bands from 107 k-points that symmetry leaves distinct, and misses further points near the edges by about 1 meV.", "Each mass is that of one parabolic band with as many holes and the same conductivity or Seebeck coefficient.", "While one sign of carrier conducts, the coefficient depends on how the relaxation time changes with energy, and not on its length. The second set of values has scattering in proportion to the density of states, which in doped crystals missed measurements by more, nearly always falling short, and sometimes had the wrong sign.", "Doping only moves the Fermi level in the static crystal's bands, which is crude at 10²¹ per cm³. Phonon drag and polarons are left out, and whether the crystal can be so doped or so heated isn't calculated.", "The remaining notes are on the crystal's structure and ground state.", "The gap in r²SCAN is typically 20 to 30% too narrow, by our tests."], "caution": "Some of these results are doubtful; see the notes after them.", "structure": {"cell": {"a": 10.441}, "sites": [["Mg", "24d", 0, 0.25, 0.25], ["Zr", "4a", 0, 0, 0], ["S", "8c", 0.25, 0.25, 0.25], ["S", "24e", 0.2457, 0, 0]], "relaxed_in": "r²SCAN", "starting_structure": "a calculated one, made by putting other elements into a structure from the Materials Project or the Crystallography Open Database and relaxing it with the learned potential PET-OMat"}, "values": {"net_doping_per_cm3": [1e+18, 1e+19, 1e+20, 1e+21], "seebeck_coefficient_microvolt_per_K": {"300 K": [637, 440, 248, 95], "600 K": [734, 535, 339, 156], "900 K": [779, 581, 383, 190]}, "seebeck_coefficient_with_scattering_by_density_of_states_microvolt_per_K": {"300 K": [578, 381, 194, 59], "600 K": [676, 478, 283, 114], "900 K": [733, 535, 339, 157]}, "conductivity_over_relaxation_time_1e18_per_ohm_m_s": {"300 K": [0.019, 0.19, 1.9, 20], "600 K": [0.019, 0.19, 1.9, 19], "900 K": [0.018, 0.18, 1.8, 18]}, "fermi_level_below_the_valence_band_top_eV": {"300 K": [-0.12, -0.06, 0.0, 0.11], "600 K": [-0.31, -0.19, -0.06, 0.09], "900 K": [-0.51, -0.33, -0.15, 0.06]}, "conductivity_mass_in_electron_masses": {"300 K": [1.4, 1.4, 1.4, 1.4], "600 K": [1.5, 1.5, 1.5, 1.5], "900 K": [1.5, 1.5, 1.5, 1.6]}, "seebeck_mass_in_electron_masses": {"300 K": [3.0, 3.1, 3.1, 3.4], "600 K": [3.2, 3.2, 3.2, 3.2], "900 K": [3.0, 3.0, 3.0, 2.9]}, "highest_power_factor_over_relaxation_time_1e10_W_per_m_K2_s": {"300 K": 18, "600 K": 46, "900 K": 65}, "doping_at_that_power_factor_per_cm3": {"300 K": 9e+20, "600 K": 1e+21, "900 K": 1e+21}, "seebeck_coefficient_at_that_power_factor_microvolt_per_K": {"300 K": 101, "600 K": 156, "900 K": 190}, "gap_of_these_bands_eV": 2.36}, "ground_state": {"method": "r²SCAN", "program": "dft", "energy_above_hull_meV_per_atom": 17, "magnetic_order": "none"}, "notes_on_the_results": {"notes": ["The bands have a gap of 2.36 eV, against a gap of 2.40 eV without spin–orbit coupling.", "Within 0.3 eV of their top, the valence bands have maxima at Γ (one valley, shared by 2 bands) and at Γ (one valley, 0.10 eV lower).", "The highest power factor is sought among the dopings of 10¹⁷ to 10²¹ per cm³ that give the coefficient the carriers' own sign, and leave the Fermi level within 0.5 eV of the gap. At 600 and 900 K it is still rising at one of those limits."]}, "run_times": {"this_property": ["r²SCAN+SOC single point with band energies, 3 runs (15 atoms, 3×3×3 k-mesh): from 5 s (bands at 10 k-points) to 21 s (bands at 67 k-points) on 16 vCPUs (AMD EPYC), summing to 41 s.", "BoltzTraP2, band interpolation and Boltzmann transport (15 atoms, 14 bands, 107 irreducible k-points): 5 s on 4 vCPUs (Intel Xeon).", "BoltzTraP2, band interpolation and search for valleys (15 atoms, 14 bands, 107 irreducible k-points): 3 s on 4 vCPUs (Intel Xeon).", "Together these used 11 vCPU-minutes."]}}